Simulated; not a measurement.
{"formula": "EuV2Al20", "space_group": "Fd-3m", "property": "Bader charges", "method": {"name": "r²SCAN, with Bader's analysis of the density", "program": "our DFT code", "known_error": "In our tests on over 100 crystals, our DFT code's and VASP's mean charges of an element differed by 0.01 e in the median, and by about 0.3 e at most, in perchlorates, where our DFT code's match a calculation with all the electrons."}, "notes": ["Sites are numbered by element in the order of the structure's list, and are given only where an element's atoms differ by 0.05 e or more.", "A Bader charge is not an oxidation state: in a salt it's usually smaller, and in an alloy it also counts how the atoms share the space.", "Our own script averages the atoms' charges, and gives any maximum of the density on a bond between two like atoms of a non-metal or metalloid to those atoms.", "Electrons between the atoms, as in an electride, count as an atom's unless the density has a maximum there.", "The remaining notes are on the crystal's structure and ground state.", "r²SCAN puts Eu's filled 4f levels too high, which narrows the gap of a compound of divalent Eu or closes it, and its volume can be 5% too small. It also binds trivalent Eu too weakly, by about 0.6 eV for each Eu atom beyond its usual error, in our test against measurement.", "r²SCAN can choose the wrong magnetic order in a metal."], "caution": "The crystal's structure or ground state is in some doubt; see the notes after the results.", "values": {"mean_charges_e": {"Eu": 1.06, "V": -0.36, "Al": -0.02}, "charges_of_unlike_sites_e": {"Al1": 0.05, "Al2": -0.08, "Al3": 0.0}, "mean_basin_volumes_Å3": {"Eu": 18.4, "V": 14.9, "Al": 16.4}}, "structure": {"origin_choice": 2, "cell": {"a": 14.432}, "sites": [["Eu", "8a", 0.125, 0.125, 0.125], ["V", "16d", 0.5, 0.5, 0.5], ["Al", "16c", 0, 0, 0], ["Al", "48f", 0.4867, 0.125, 0.125], ["Al", "96g", 0.0589, 0.0589, 0.326]], "relaxed_in": "r²SCAN", "starting_structure": "a calculated one from the Materials Project"}, "ground_state": {"method": "r²SCAN", "program": "our DFT code", "energy_above_hull_meV_per_atom": 0, "magnetic_order": "ferromagnetic", "kind_of_order_is_decided_in_this_method": false}, "notes_on_the_results": {"notes": ["The remaining notes are on the crystal's structure and ground state.", "The magnetic order is undecided, since the lowest states are too close to rank with confidence."]}, "run_times": {"this_property": ["Our DFT code, r²SCAN single point with Bader charges (46 atoms, 5×5×5 k-mesh, spin-polarised): 1.8 min on 16 vCPUs (AMD EPYC)."]}}